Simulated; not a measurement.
{"material": "amorphous Si₆₈Ta₃₂ oxide", "family": "silicate, aluminate and oxynitride glasses", "design": {"Al": 0, "Mg": 0, "Sr": 0, "La": 0, "Y": 0, "Sc": 0, "Ta": 32, "Ti": 0, "nitrogen": 0}, "nominal_atomic_percent": {"Si": 21.52, "Ta": 10.13, "O": 68.35}, "method": "A learned potential (a NEP fitted to r²SCAN) cooled 16 melts of about 399 atoms from 3848 K at 7 K/ps in LAMMPS. Anions were kept from pairing in the melts, and any percentage of N in the name is of the anions. The densities and neighbours are the potential's, at 300 K, over the 16 that stayed amorphous. The mean coordination counts the anions around a cation, which lie within 2.1 Å of Si and 2.6 Å of Ta. The neighbours are counted in the same way. The rest are means over small cells, which the potential quenched faster. r²SCAN in the DFT code relaxed the atoms without spin, in a cell whose volume the potential had set, and HSE06 was run on the result. A gap lies between a cell's highest filled and lowest empty levels at Γ, so tail and defect states count. The formation energy is from the elements' crystals and O₂ and N₂ molecules, with no correction. The quench is many orders of magnitude faster than any real melt's, and the glass has no hydrogen or pores, so a deposited film may be denser or lighter. This composition may crystallise or unmix when it is really melted.", "check_against_measurements": {"summary": "This method's density was compared with 56 measurements on bulk silicate, aluminate and oxynitride glasses, of which 23 were new after the potential's last refit. It was 4% low on average and 11% low at worst, in the only glass with Ta, and a change between two glasses was off by 3.7% (root mean square). Only one glass had Ti, and every one with nitrogen also had Mg, Sr, Sc, Y or La. The number density is the same quantity over the known mean mass, so it has the same errors. No deposited film was compared, and nor was any gap, formation energy or coordination number.", "properties": {"density": {"bar": "met", "least_change_taken_as_resolved": "8%"}, "number density": {"bar": "met", "least_change_taken_as_resolved": "8%"}}}, "density_g_per_cm3": {"mean": 3.738, "standard_error": 0.015}, "atoms_per_nm3": {"mean": 63.774, "standard_error": 0.28}, "mean_coordination": {"mean": 4.37, "standard_error": 0.006}, "formation_energy_ev_per_atom": {"mean": -2.923, "standard_error": 0.006}, "r2scan_gap_ev": {"mean": 4.156, "standard_error": 0.171}, "hse06_gap_ev": {"mean": 5.311, "standard_error": 0.166}, "each_glass_density_g_per_cm3": [3.736, 3.728, 3.737, 3.745, 3.814, 3.738, 3.706, 3.773, 3.824, 3.582, 3.723, 3.796, 3.804, 3.76, 3.674, 3.671], "neighbours": {"Si": {"O": {"number": 4.0, "distance_angstrom": 1.624}}, "Ta": {"O": {"number": 5.158, "distance_angstrom": 1.95}}}, "small_cells": {"asked": 6, "relaxed": 6, "with_hse06": 6, "whose_relaxation_ended_early": 0, "with_crystalline_order": 0}, "run_times": ["a learned potential's quench at 7 K/ps in LAMMPS, 4 melts to a run, 4 runs (398 atoms): 3,647 to 3,744 s each on 4 vCPUs (AMD EPYC).", "a learned potential's quench of 6 small cells in LAMMPS (79 atoms): 218 s on 4 vCPUs (AMD EPYC).", "r²SCAN relaxation, 6 runs (79 atoms): 24 to 43 s each on 16 vCPUs (AMD EPYC, Intel Xeon).", "r²SCAN single point, 6 runs (79 atoms): 5 to 11 s each on 16 vCPUs (AMD EPYC).", "HSE06 single point, 6 runs (79 atoms): 13 to 41 s each on 16 vCPUs (AMD EPYC, Intel Xeon)."]}